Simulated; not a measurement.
{"formula": "Hg2Mo2O7", "space_group": "P2/c", "property": "refractive index and optical absorption", "method": {"name": "r²SCAN by independent particles, moved to HSE06's gap, without excitons, local fields, phonons or spin–orbit coupling", "program": "dft", "known_error": "In our tests on 54 crystals with direct gaps over 1.2 eV, it missed the refractive index measured below the gap by 3% on average, while Abbe numbers were about a quarter too high, and absorption near the edge was often only half the measured."}, "notes": ["If p, d or f levels of Hg form a band edge, spin–orbit coupling mixes them, which can brighten a weak or forbidden transition, though not one that parity forbids, and can shrink the spread between polarisations.", "The onsets share the error of HSE06's gap. In our tests on 25 oxides of early transition metals to which it gave 2 to 4 eV, HSE06 missed the measured gap, mostly an edge of absorption, by 0.4 eV on average, and was usually too wide.", "Coordinates of k are in the reciprocal axes of the conventional cell.", "The remaining notes are on the crystal's structure and ground state.", "The gap in r²SCAN is typically 20 to 30% too narrow, by our tests."], "structure": {"cell": {"a": 6.028, "b": 3.982, "c": 14.442, "beta": 104.71}, "sites": [["Hg", "4g", 0.1447, 0.1638, 0.0635], ["Mo", "4g", 0.3109, 0.4717, 0.8158], ["O", "2e", 0, 0.4501, 0.25], ["O", "4g", 0.294, 0.467, 0.4312], ["O", "4g", 0.3099, 0.0363, 0.8042], ["O", "4g", 0.3656, 0.4604, 0.1688]], "relaxed_in": "r²SCAN", "starting_structure": "a calculated one from the Materials Project"}, "values": {"refractive_index_at_long_wavelengths": 2.38, "electronic_permittivity": 5.65, "refractive_index_at_589_nm": 2.51, "refractive_index_at_589_nm_by_polarisation": {"at 34° from c": 2.38, "along b": 2.46, "at 49° from a": 2.68}, "birefringence_at_long_wavelengths": 0.232, "birefringence_at_589_nm": 0.305, "abbe_number": 13, "onset_of_direct_absorption_at_1_per_μm_eV": 3.37, "onset_above_band_gap_eV": 0.2, "onset_of_direct_absorption_at_10_per_μm_eV": 3.65, "direct_absorption_at_589_nm_per_μm": 0, "efficiency_of_an_ideal_solar_cell_0.5_μm_thick_by_direct_absorption_percent": 1.7}, "ground_state": {"method": "r²SCAN", "program": "dft", "energy_above_hull_meV_per_atom": 0, "magnetic_order": "none"}, "notes_on_the_results": {"notes": ["Every transition is moved up by 0.66 eV, which makes the least direct gap 3.36 eV, as in HSE06. The band gap in HSE06 is 3.17 eV, and without phonons nothing is absorbed between the two.", "The transition across r²SCAN's least direct gap, at the zone-boundary point k = (0.5, 0.5, 0), is weak: its Kane energy 2|p|²/m is 0.67 eV, as a mean over polarisations. The first transition at that point whose mean Kane energy is 1 eV or more lies 0.10 eV higher.", "Some polarisation reaches 1 per μm at 3.36 eV, and at 3.67 eV all of them do, a spread of 0.31 eV. The first polarisation lies along b and the last at 18° from c, 90° apart.", "Up to 10 eV, the mean ε₂, smoothed by 0.1 eV, has peaks of 9.6 at 5.1 eV and 4.8 at 8.3 eV.", "Sunlight (AM1.5G) offers 1.2 mA/cm² above the band gap of 3.17 eV, of which a film 500 nm thick on a mirror, with no reflection at its front, absorbs 0.7 by direct transitions. With only the radiative loss of a perfect absorber with that gap, a film's efficiency would be 1.7%."]}, "run_times": {"this_property": ["HSE06 single point with band energies (22 atoms, 32 k-points, bands at 8 k-points): 65 s on 16 vCPUs (AMD EPYC).", "r²SCAN single point with independent-particle optics (22 atoms, 60 k-points, 30-point k-mesh for the optics, 200 bands, k·p interpolation between the k-points): 2.0 min on 4 vCPUs (AMD EPYC).", "r²SCAN single point with independent-particle optics (22 atoms, 60 k-points, 1 k-point for the optics, 56 empty bands): 35 s on 4 vCPUs (AMD EPYC).", "Together these used 28 vCPU-minutes."]}}